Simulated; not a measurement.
{"formula": "Ba3Ga2Sn4", "space_group": "C2/m", "property": "orbital make-up of the electronic states", "method": {"name": "r²SCAN, with Löwdin's projections of the states", "program": "our DFT code", "known_error": "In our tests on 61 crystals, our DFT code and VASP agreed within 0.05 eV on a centre and 1 point on a share nine times in ten, but another choice of orbitals often changes a share by 10 to 60% of itself, and typically moves a centre by 0.1 eV, or by 0.3 for an early metal's d and 0.7 for a metal's p."}, "notes": ["Our DFT code projects the states on free atoms' orbitals, made orthogonal by Löwdin's method, and our own script averages over energy, so counts and shares are approximate.", "A shell's centre is the mean energy of the middle 80% of its filled states, over all its element's atoms, and its marks are the means around their 10% and 90% points. Its count includes its share of the bonds, so a formally empty shell has one too.", "Energies are from the Fermi level, and states are counted down to −17 eV. A shell may have gaps between its marks, so its centre is a mean and needn't be a level. Weight in a distant band can pull a mark far out, and the centre too.", "Densities of states are of both spins, and are converged to about 5%, except beside narrow peaks and in dips. Those at the Fermi level are averaged over about 0.1 eV, so beside a steep edge they take in its tail.", "The rest of the states lies in shells that aren't named, such as most elements' outer s, or in no orbital, as between the atoms. Most metals' empty p shells aren't projected on, so their neighbours' counts and shares take in part of that weight.", "The empty d shell of Ba is projected on for the shares, and not for the counts.", "The d shell of Ba is wide enough to take in part of the neighbours' states, so its weight at the Fermi level can be too high.", "These states are calculated without spin–orbit coupling, which would split Ba 5p and Sn 5p."], "values": {"filled_shells": {"Ba 5p": {"electrons_per_atom": 6.0, "centre_eV": -13.94, "lower_mark_eV": -14.1, "upper_mark_eV": -13.6}, "Ga 4s": {"electrons_per_atom": 1.3, "centre_eV": -6.22, "lower_mark_eV": -8.9, "upper_mark_eV": -2.5}, "Ga 4p": {"electrons_per_atom": 2.5, "centre_eV": -2.6, "lower_mark_eV": -8.2, "upper_mark_eV": -0.5}, "Sn 5s": {"electrons_per_atom": 1.4, "centre_eV": -7.43, "lower_mark_eV": -9.2, "upper_mark_eV": -3.9}, "Sn 5p": {"electrons_per_atom": 3.1, "centre_eV": -2.38, "lower_mark_eV": -6.7, "upper_mark_eV": -0.8}}, "states_at_the_fermi_level_per_eV_per_atom": 0.5, "mean_states_per_eV_per_atom_in_ranges_from_the_fermi_level": {"−1.5 to 0 eV": 0.44, "−0.3 to 0 eV": 0.43, "0 to 0.3 eV": 0.44, "0 to 1.5 eV": 0.37}, "shares_at_the_fermi_level_percent": {"Ba 5d": 41, "Sn 5p": 28, "Ga 4p": 19, "Ga 4s": 3, "Sn 5s": 2, "the rest": 7}, "states_at_the_fermi_level_per_eV_per_atom_of_its_element": {"Ba 5d": 0.61, "Ga 4s": 0.069, "Ga 4p": 0.43, "Sn 5s": 0.017, "Sn 5p": 0.32}}, "structure": {"cell": {"a": 13.416, "b": 4.627, "c": 9.648, "beta": 92.91}, "sites": [["Ba", "2a", 0, 0, 0], ["Ba", "4i", 0.339, 0, 0.3378], ["Ga", "4i", 0.4233, 0, 0.7551], ["Sn", "4i", 0.0775, 0, 0.3982], ["Sn", "4i", 0.2584, 0, 0.9109]], "relaxed_in": "r²SCAN", "starting_structure": "a calculated one from the Alexandria database"}, "ground_state": {"method": "r²SCAN", "program": "our DFT code", "energy_above_hull_meV_per_atom": 14, "magnetic_order": "none"}, "notes_on_the_results": {"notes": ["Within 1.5 eV of the Fermi level the density of states, per eV and atom and averaged over about 0.1 eV, is highest (0.75) at the lower end of that range. Within 1.5 eV of the Fermi level it is lowest (0.24) at +0.80 eV."]}, "run_times": {"this_property": ["Our DFT code, r²SCAN single point with density of states, 2 runs (9 atoms, 256 k-points, 1,575-point k-mesh for the density of states): 66 to 80 s each on 16 vCPUs (AMD EPYC).", "Of these, the runs added for the analysis of the shells (methods run: r²SCAN) used 21 vCPU-minutes.", "Of these, the runs added for the analysis of the Fermi level (methods run: r²SCAN) used 18 vCPU-minutes.", "A calculation may also rest on runs that weren't added for it."]}}